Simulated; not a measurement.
{"formula": "Fe2OBr2", "space_group": "Fddd", "property": "magnetic ground state among collinear orders", "method": {"name": "r²SCAN+U (U = 2.5 eV on Fe)", "program": "dft", "known_error": "On oxides and halides with a U in our tests, it told rightly whether a magnet has a net moment or is an antiferromagnet in 158 of 184, missed measured ordered moments by 0.3 μB on average, and gave an order to 10 of 11 that really have none. Its competing phases and elements may have used any of our builds. Put on one zero, their energies agreed within 0.13 meV per atom in nine of ten, but about one magnetic run in fifty ended in another state."}, "notes": ["The moments are spins alone, and a site's is that within a sphere whose radius is about 0.4 of its atom's shortest bond.", "In our tests on five chlorides and bromides, the gap in r²SCAN with a U was up to 1.5 eV too narrow."], "caution": "Some of these results are doubtful; see the notes after them.", "values": {"magnetic_order": "antiferromagnetic", "kind_of_order_is_decided_in_this_method": true, "net_moment_μB_per_formula_unit": 0.0, "site_moments_μB": {"Fe": [3.38, -3.38]}, "list_of_orders": [{"order": "the ground state's order (spins opposed in all of the Fe–Fe pairs at 3.06 Å, none at 3.23 Å, all at 3.78 Å, all at 5.03 Å and none at 5.70 Å)", "energy_meV_per_magnetic_atom": -40}, {"order": "spins opposed in none of the Fe–Fe pairs at 3.06 Å, all at 3.23 Å, all at 3.78 Å, all at 5.03 Å and all at 5.70 Å", "energy_meV_per_magnetic_atom": -39}, {"order": "spins opposed in half of the Fe–Fe pairs at 3.06 Å, half at 3.23 Å, all at 3.78 Å, none at 5.03 Å and half at 5.70 Å", "energy_meV_per_magnetic_atom": -31}, {"order": "spins opposed in all of the Fe–Fe pairs at 3.06 Å, half at 3.23 Å, half at 3.78 Å, half at 5.03 Å and half at 5.70 Å", "energy_meV_per_magnetic_atom": -30}, {"order": "parallel spins", "energy_meV_per_magnetic_atom": 0}]}, "structure": {"origin_choice": 2, "cell": {"a": 6.649, "b": 10.247, "c": 11.043}, "sites": [["Fe", "16c", 0, 0, 0], ["O", "8a", 0.125, 0.125, 0.125], ["Br", "16f", 0.125, 0.4493, 0.125]], "relaxed_in": "r²SCAN+U (U = 2.5 eV on Fe)", "starting_structure": "a calculated one from the Alexandria database"}, "ground_state": {"method": "r²SCAN+U", "program": "dft", "energy_above_hull_meV_per_atom": 49}, "notes_on_the_results": {"notes": ["By their coarse meshes of k-points, the list's energies can be several meV off.", "The lowest calculated mixture of competing phases rests on the fitted energy of Fe, with which that metal's compounds are usually off by 0.1 eV for each of its atoms, and seldom by over 0.3. Alloys and other metal-rich compounds of Fe are left out in r²SCAN+U, and one of them might lower the mixture.", "Spins are opposed in all of the Fe–Fe pairs at 3.05 Å and in none at 3.22 Å. The spins form alternating (010) layers, 2.6 Å apart. The pairs that Br bridges at over 140° are Fe–Br–Fe at 5.70 Å (159°), all parallel.", "This is the lowest state found from 12 collinear starts. The list's distances and energies, per Fe, are from rougher runs with fewer k-points, on the structure relaxed from parallel spins. With the two compared states relaxed and with the full k-points, this state lies 41 meV per Fe below parallel spins. The list leaves out further states, from −29 up.", "The electrons with a U may settle in several states, and this is the lowest that a search found in this cell."]}}